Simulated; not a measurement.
{"material": "Ni(111) on TeO₂(101) (paratellurite structure)", "family": "metal films on ceramics with which they would react", "design": {"metal": "Ni(111)", "substrate": "TeO2(101)"}, "interface": "Ni(111) on TeO₂(101) (paratellurite structure)", "metal_structure": "fcc", "model": "A clean film on a clean face, at 0 K. It is strained to a common cell with at least six of its atoms to a layer, and never to a smaller one or a multiple of that, even where the two lattices match, so it usually meets the face at many different sites. The work of adhesion is the work to part them, or twice the metal's surface energy if that is less. The contact angle follows from it by the Young–Dupré equation.", "method": "r²SCAN+rVV10 with PAW at 450 eV, in the DFT code. The learned potential PET-MAD searched for the face's reconstruction and the film's placing, and DFT relaxed the lowest that it found, with the ceramic's lower half held and the film's outer layers rigid. There is no dipole correction. Each material's crystal and surface energy, and an insulator's band edges, were calculated once beforehand, and aren't among this design's timed runs.", "check_against_measurements": {"summary": "This method failed its check. On 45 pairs that would react, changes in the work of adhesion were 1.3 J/m² from those of liquid drops, mostly read at second hand, where 0.45 was allowed and predicting none gives 0.94. Under half of the large changes had the right sign. The drops' works were divided by 0.78, for temperature. A real drop lies on the products of its reaction, while this film lies on the unreacted crystal. The angle was not scored, and the height and any barrier are unchecked.", "properties": {}}, "warnings": ["The pair was screened for reactions by a potential with no spin, which can miss this metal's."], "work_of_adhesion_J_per_m2": 1.39, "work_to_part_J_per_m2": 1.39, "work_to_part_before_sides_relax_J_per_m2": 2.41, "work_to_part_by_PET_MAD_J_per_m2": 1.14, "given_back_as_sides_relax_J_per_m2": {"film": 0.08, "ceramic": 0.94}, "contact_angle_degrees": 116, "metal_surface_energy_J_per_m2": 2.47, "ceramic_surface_energy_mean_of_both_faces_J_per_m2": 0.53, "first_layer_above_highest_ceramic_atom_angstrom": 1.55, "first_layer_to_nearest_ceramic_atom": {"Ni–Te": {"least_angstrom": 2.33, "mean_angstrom": 2.95, "film_atoms": 8, "film_atoms_near_the_least": 2, "near_means_within_angstrom": 0.35}, "Ni–O": {"least_angstrom": 2.02, "mean_angstrom": 2.5, "film_atoms": 8, "film_atoms_near_the_least": 5, "near_means_within_angstrom": 0.35}}, "in_the_top_angstrom_of_a_cell_of_the_bare_face": "3 O and 2 Te", "area_angstrom2": 43.1, "film_principal_strains": [0.0609, -0.0234], "angle_as_laid_between_film_shortest_in_plane_bond_and_face_shortest_repeat_degrees": 0.0, "k_mesh": [5, 3, 1], "electron_barrier_with_HSE06_edges_eV": 1.64, "ceramic_HSE06_gap_on_its_mesh_eV": 4.25, "barrier_range_over_the_middle_atoms_eV": 0.26, "barrier_definition": "The bulk's HSE06 conduction edge, lined up on the electrostatic potential at the slab's middle atoms, less the slab's r²SCAN+rVV10 Fermi level. The range is the span of those atoms' line-ups. That span is between single sites of a thin, relaxed slab, and isn't the mean's error. In 173 test designs the innermost atoms alone moved the mean by at most about 0.25 eV.", "bulk_HSE06_and_r2SCAN_edges_seconds_on_16_CPUs": 32, "crystals": ["TeO₂ is indexed in P41212, with a = 4.788 Å, c = 7.630 Å, as DFT relaxed it. It started from the Crystallography Open Database's entry 1530871, which PET-MAD relaxed first."], "structure_relaxed_by_PET_MAD": {"cell_angstrom": [[0.0, 4.788, 0.0], [-9.008, 0.0, 0.0], [0.0, 0.0, 29.557]], "elements": ["Te", "O", "O", "O", "Te", "O", "O", "Te", "O", "O", "O", "Te", "Te", "O", "O", "O", "Te", "O", "O", "Te", "O", "O", "O", "Te", "Te", "O", "O", "O", "Te", "O", "O", "Te", "O", "O", "O", "Te", "Ni", "Ni", "Ni", "Ni", "Ni", "Ni", "Ni", "Ni", "Ni", "Ni", "Ni", "Ni", "Ni", "Ni", "Ni", "Ni", "Ni", "Ni", "Ni", "Ni", "Ni", "Ni", "Ni", "Ni", "Ni", "Ni", "Ni", "Ni", "Ni", "Ni", "Ni", "Ni"], "positions_angstrom": [[-6.805, 0.039, 5.586], [-8.862, 4.063, 5.708], [-5.053, 0.873, 5.5], [-2.329, 0.701, 5.995], [-3.59, 2.063, 6.303], [-7.541, 1.398, 6.652], [-6.134, 3.712, 7.036], [-0.887, 4.584, 7.188], [-2.133, 3.184, 7.422], [-8.699, 3.139, 8.345], [-4.24, 1.671, 8.042], [-6.954, 2.504, 8.329], [-3.885, 0.102, 9.475], [-6.538, 4.107, 9.624], [-2.103, 0.656, 9.65], [-8.51, 1.106, 10.205], [-0.969, 2.279, 10.493], [-4.771, 1.241, 10.691], [-3.46, 3.665, 11.201], [-7.177, 4.646, 11.333], [-8.694, 3.543, 11.626], [-6.187, 2.985, 12.149], [-1.53, 1.728, 12.233], [-4.364, 2.501, 12.396], [-1.296, 0.048, 13.45], [-4.231, 4.02, 13.802], [-8.535, 0.64, 13.887], [-5.908, 1.182, 14.51], [-7.488, 2.179, 14.826], [-2.33, 1.024, 14.716], [-0.849, 3.398, 14.954], [-4.735, 4.594, 15.588], [-6.364, 3.651, 16.048], [-3.869, 2.701, 16.121], [-7.846, 1.465, 16.617], [-1.888, 2.398, 16.258], [-8.685, 4.907, 18.117], [-15.416, 3.726, 18.038], [-13.171, 4.937, 18.136], [-10.919, 3.734, 18.238], [-8.669, 7.324, 18.096], [-15.424, 6.123, 18.076], [-13.168, 7.325, 18.066], [-10.909, 6.031, 18.289], [-9.458, 6.125, 20.14], [-16.228, 4.92, 20.072], [-14.025, 6.134, 20.044], [-11.778, 4.906, 20.156], [-9.445, 8.517, 20.084], [-16.231, 7.324, 20.085], [-14.015, 8.516, 20.07], [-11.776, 7.306, 20.14], [-10.317, 7.318, 22.055], [-8.065, 6.121, 22.055], [-14.821, 7.318, 22.055], [-12.569, 6.121, 22.055], [-10.317, 4.924, 22.055], [-8.065, 3.727, 22.055], [-14.821, 4.924, 22.055], [-12.569, 3.727, 22.055], [-8.816, 4.924, 24.057], [-15.572, 3.727, 24.057], [-13.32, 4.924, 24.057], [-11.068, 3.727, 24.057], [-8.816, 7.318, 24.057], [-15.572, 6.121, 24.057], [-13.32, 7.318, 24.057], [-11.068, 6.121, 24.057]]}, "structure_relaxed_by_DFT": {"cell_angstrom": [[0.0, 4.788, 0.0], [-9.008, 0.0, 0.0], [0.0, 0.0, 29.557]], "elements": ["Te", "O", "O", "O", "Te", "O", "O", "Te", "O", "O", "O", "Te", "Te", "O", "O", "O", "Te", "O", "O", "Te", "O", "O", "O", "Te", "Te", "O", "O", "O", "Te", "O", "O", "Te", "O", "O", "O", "Te", "Ni", "Ni", "Ni", "Ni", "Ni", "Ni", "Ni", "Ni", "Ni", "Ni", "Ni", "Ni", "Ni", "Ni", "Ni", "Ni", "Ni", "Ni", "Ni", "Ni", "Ni", "Ni", "Ni", "Ni", "Ni", "Ni", "Ni", "Ni", "Ni", "Ni", "Ni", "Ni"], "positions_angstrom": [[-6.805, 0.039, 5.586], [-8.862, 4.063, 5.708], [-5.053, 0.873, 5.5], [-2.329, 0.701, 5.995], [-3.59, 2.063, 6.303], [-7.541, 1.398, 6.652], [-6.134, 3.712, 7.036], [-0.887, 4.584, 7.188], [-2.133, 3.184, 7.422], [-8.699, 3.139, 8.345], [-4.24, 1.671, 8.042], [-6.954, 2.504, 8.329], [-3.885, 0.102, 9.475], [-6.538, 4.107, 9.624], [-2.103, 0.656, 9.65], [-8.51, 1.106, 10.205], [-0.969, 2.279, 10.493], [-4.771, 1.241, 10.691], [-3.476, 3.647, 11.164], [-7.184, 4.631, 11.329], [-8.7, 3.541, 11.612], [-6.205, 2.961, 12.107], [-1.543, 1.733, 12.216], [-4.384, 2.504, 12.366], [-1.312, 0.058, 13.425], [-4.296, 4.073, 13.692], [-8.55, 0.628, 13.867], [-5.945, 1.175, 14.464], [-7.516, 2.183, 14.778], [-2.33, 0.991, 14.707], [-0.884, 3.323, 14.846], [-4.74, 4.608, 15.482], [-6.343, 3.654, 15.962], [-3.878, 2.723, 16.0], [-7.866, 1.509, 16.558], [-1.926, 2.455, 16.227], [-8.675, 4.934, 18.065], [-15.389, 3.756, 18.005], [-13.16, 4.964, 18.157], [-10.898, 3.755, 18.221], [-8.648, 7.364, 18.083], [-15.419, 6.15, 18.07], [-13.187, 7.349, 18.045], [-10.931, 6.063, 18.239], [-9.46, 6.139, 20.117], [-16.233, 4.939, 20.058], [-14.024, 6.139, 20.046], [-11.754, 4.924, 20.152], [-9.414, 8.534, 20.076], [-16.231, 7.334, 20.074], [-13.999, 8.534, 20.069], [-11.761, 7.32, 20.134], [-10.295, 7.328, 22.067], [-8.043, 6.131, 22.067], [-14.799, 7.328, 22.067], [-12.547, 6.131, 22.067], [-10.295, 4.934, 22.067], [-8.043, 3.737, 22.067], [-14.799, 4.934, 22.067], [-12.547, 3.737, 22.067], [-8.794, 4.934, 24.068], [-15.55, 3.737, 24.068], [-13.298, 4.934, 24.068], [-11.046, 3.737, 24.068], [-8.794, 7.328, 24.068], [-15.55, 6.131, 24.068], [-13.298, 7.328, 24.068], [-11.046, 6.131, 24.068]]}, "notes_on_the_results": {"warnings": ["The ceramic's top, from which the height is taken, is at its highest O, and 0.24 Å above the bare face's. Of the atoms in its outer 1 Å, 2 of 3 O have risen by 0.13 to 0.46 Å and 1 of 3 O has sunk by 0.32 Å. The rest have kept their heights within 0.1 Å.", "The ceramic itself would cleave for less than the work of adhesion, at 1.06 J/m².", "By PET-MAD's energies of known phases, these two would react, by 0.11 eV an atom. This is their contact before any new phase has grown."]}, "run_times": ["search of a film's placings with PET-MAD (68 atoms): 105 s on 16 vCPUs (AMD EPYC).", "r²SCAN+rVV10 relaxation of a slab, 5 runs (32 to 68 atoms): 53 to 700 s each on 16 vCPUs (AMD EPYC, Intel Xeon).", "r²SCAN+rVV10 levels of a slab (68 atoms): 143 s on 16 vCPUs (AMD EPYC)."]}